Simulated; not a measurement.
{"formula": "C10H7N3O5Zn", "space_group": "Cc", "property": "electric field gradients and quadrupole couplings", "method": {"name": "r²SCAN+rVV10", "program": "dft", "known_error": "In our tests on 74 crystals, 83 quadrupole couplings of various elements lay typically 10% from the measured ones, and within 25% four times in five, though small ones can be far off."}, "notes": ["The gradients are for atoms at rest. Vzz is the tensor's principal value of largest size. A coupling is the size of eQVzz/h, for the isotope's tabulated quadrupole moment Q (Stone, IAEA, INDC(NDS)-0833, 2021). A site's number counts its element's sites in the structure's order.", "Our tests had no ²H, and no ¹⁴N in a molecule. Where water or a CH₃, NH₃ or NH₄ group turns, a measured coupling is an average, and can be far smaller.", "The remaining notes are on the crystal's structure and ground state.", "The gap in r²SCAN+rVV10 is typically 20 to 30% too narrow, by our tests."], "caution": "Some of these results are doubtful; see the notes after them.", "structure": {"cell": {"a": 11.214, "b": 10.023, "c": 9.801, "beta": 117.21}, "sites": [["Zn", "4a", 0.0009, 0.065, -0.005], ["C", "4a", 0.0129, 0.2589, 0.1872], ["C", "4a", 0.0419, 0.3797, 0.5621], ["C", "4a", 0.0759, 0.3362, 0.4498], ["C", "4a", 0.1489, 0.369, 0.853], ["C", "4a", 0.1707, 0.0563, 0.8377], ["C", "4a", 0.2708, 0.436, 0.7474], ["C", "4a", 0.3129, 0.0906, 0.8745], ["C", "4a", 0.345, 0.136, 0.7612], ["C", "4a", 0.4117, 0.0854, 0.0271], ["C", "4a", 0.4763, 0.1744, 0.7995], ["O", "4a", 0.0816, 0.0518, 0.7015], ["O", "4a", 0.13, 0.2621, 0.2047], ["O", "4a", 0.1521, 0.0387, 0.9553], ["O", "4a", 0.3988, 0.2975, 0.2885], ["O", "4a", 0.4186, 0.3069, 0.5806], ["N", "4a", 0.1467, 0.3922, 0.7143], ["N", "4a", 0.268, 0.3967, 0.9641], ["N", "4a", 0.3441, 0.4399, 0.896], ["H", "4a", 0.064, 0.33, 0.8644], ["H", "4a", 0.1778, 0.3077, 0.4778], ["H", "4a", 0.2673, 0.1412, 0.6437], ["H", "4a", 0.301, 0.4652, 0.6621], ["H", "4a", 0.3105, 0.2758, 0.2794], ["H", "4a", 0.3791, 0.3308, 0.1868], ["H", "4a", 0.3853, 0.0547, 0.1154]], "relaxed_in": "r²SCAN+rVV10", "starting_structure": "a measured one from the Crystallography Open Database"}, "values": {"sites": {"Zn": {"Vzz_1e21_V_per_m2": -6.01, "asymmetry": 0.97, "isotope": "67Zn", "quadrupole_coupling_size_MHz": 17.7, "highest_NQR_line_MHz": 4.71}, "C1": {"Vzz_1e21_V_per_m2": 3.63, "asymmetry": 0.32}, "C2": {"Vzz_1e21_V_per_m2": -3.12, "asymmetry": 0.53}, "C3": {"Vzz_1e21_V_per_m2": 3.18, "asymmetry": 0.22}, "C4": {"Vzz_1e21_V_per_m2": -2.93, "asymmetry": 0.07}, "C5": {"Vzz_1e21_V_per_m2": 3.66, "asymmetry": 0.38}, "C6": {"Vzz_1e21_V_per_m2": -2.83, "asymmetry": 0.27}, "C7": {"Vzz_1e21_V_per_m2": 2.48, "asymmetry": 0.4}, "C8": {"Vzz_1e21_V_per_m2": 3.48, "asymmetry": 0.12}, "C9": {"Vzz_1e21_V_per_m2": 3.2, "asymmetry": 0.18}, "C10": {"Vzz_1e21_V_per_m2": 2.51, "asymmetry": 0.32}, "O1": {"Vzz_1e21_V_per_m2": -14.5, "asymmetry": 0.49, "isotope": "17O", "quadrupole_coupling_size_MHz": 8.99, "highest_NQR_line_MHz": 2.59}, "O2": {"Vzz_1e21_V_per_m2": -13.2, "asymmetry": 0.43, "isotope": "17O", "quadrupole_coupling_size_MHz": 8.18, "highest_NQR_line_MHz": 2.38}, "O3": {"Vzz_1e21_V_per_m2": -12.5, "asymmetry": 0.86, "isotope": "17O", "quadrupole_coupling_size_MHz": 7.75, "highest_NQR_line_MHz": 2.1}, "O4": {"Vzz_1e21_V_per_m2": -13.3, "asymmetry": 0.78, "isotope": "17O", "quadrupole_coupling_size_MHz": 8.25, "highest_NQR_line_MHz": 2.26}, "O5": {"Vzz_1e21_V_per_m2": 10.0, "asymmetry": 0.92, "isotope": "17O", "quadrupole_coupling_size_MHz": 6.19, "highest_NQR_line_MHz": 1.66}, "N1": {"Vzz_1e21_V_per_m2": -4.55, "asymmetry": 0.15, "Vzz_axis": "at 90° to its shortest bond (to C)", "isotope": "14N", "quadrupole_coupling_size_MHz": 2.25, "highest_NQR_line_MHz": 1.77}, "N2": {"Vzz_1e21_V_per_m2": -8.65, "asymmetry": 0.63, "Vzz_axis": "at 38° to its shortest bond (to C)", "isotope": "14N", "quadrupole_coupling_size_MHz": 4.27, "highest_NQR_line_MHz": 3.88}, "N3": {"Vzz_1e21_V_per_m2": 6.39, "asymmetry": 0.98, "isotope": "14N", "quadrupole_coupling_size_MHz": 3.16, "highest_NQR_line_MHz": 3.14}, "H1": {"Vzz_1e21_V_per_m2": 2.63, "asymmetry": 0.08, "isotope": "2H", "quadrupole_coupling_size_MHz": 0.182, "highest_NQR_line_MHz": 0.14}, "H2": {"Vzz_1e21_V_per_m2": 2.71, "asymmetry": 0.05, "isotope": "2H", "quadrupole_coupling_size_MHz": 0.187, "highest_NQR_line_MHz": 0.143}, "H3": {"Vzz_1e21_V_per_m2": 2.83, "asymmetry": 0.04, "isotope": "2H", "quadrupole_coupling_size_MHz": 0.196, "highest_NQR_line_MHz": 0.148}, "H4": {"Vzz_1e21_V_per_m2": 2.74, "asymmetry": 0.12, "isotope": "2H", "quadrupole_coupling_size_MHz": 0.19, "highest_NQR_line_MHz": 0.148}, "H5": {"Vzz_1e21_V_per_m2": 3.59, "asymmetry": 0.11, "isotope": "2H", "quadrupole_coupling_size_MHz": 0.248, "highest_NQR_line_MHz": 0.193}, "H6": {"Vzz_1e21_V_per_m2": 3.72, "asymmetry": 0.08, "isotope": "2H", "quadrupole_coupling_size_MHz": 0.257, "highest_NQR_line_MHz": 0.198}, "H7": {"Vzz_1e21_V_per_m2": 2.86, "asymmetry": 0.05, "isotope": "2H", "quadrupole_coupling_size_MHz": 0.198, "highest_NQR_line_MHz": 0.15}}}, "ground_state": {"method": "r²SCAN+rVV10", "program": "dft", "energy_above_hull_meV_per_atom": 206, "magnetic_order": "none"}, "notes_on_the_results": {"notes": ["By Löwdin's projections, N1's p orbital along the axis of Vzz holds 1.45 electrons, and the two across it 1.20 each on average; N2's p orbital along the axis of Vzz holds 1.53 electrons, and the two across it 1.12 each on average; N3's p orbital along the axis of Vzz holds 1.04 electrons, and the two across it 1.42 each on average. These counts move charge from anions to cations, so they compare only between sites with like neighbours, and to about 0.03 electron. In our tests such counts followed large changes of a gradient, but not always those of about 10%.", "Where the asymmetry is near 1, Vzz's sign and axis say little."]}, "run_times": {"this_property": ["r²SCAN+rVV10 single point with electric field gradients (52 atoms, 100 k-points): 29 s on 16 vCPUs (AMD EPYC).", "r²SCAN+rVV10 single point (52 atoms, 100 k-points): 54 s on 16 vCPUs (AMD EPYC).", "Together these used 22 vCPU-minutes."]}}